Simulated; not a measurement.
{"formula": "Rb2YbMgSb2", "space_group": "P-4m2", "property": "orbital make-up of the electronic states", "method": {"name": "r²SCAN+rVV10, with Löwdin's projections of the states", "program": "our DFT code", "known_error": "In our tests on 61 crystals, our DFT code and VASP agreed within 0.05 eV on a centre and 1 point on a share nine times in ten, but another choice of orbitals often changes a share by 10 to 60% of itself, and typically moves a centre by 0.1 eV, or by 0.3 for an early metal's d and 0.7 for a metal's p."}, "notes": ["Our DFT code projects the states on free atoms' orbitals, made orthogonal by Löwdin's method, and our own script averages over energy, so counts and shares are approximate.", "A shell's centre is the mean energy of the middle 80% of its filled states, over all its element's atoms, and its marks are the means around their 10% and 90% points. Its count includes its share of the bonds, so a formally empty shell has one too.", "Energies are from the valence-band top, and states are counted down to −12 eV, or −17 for Rb 4p, Yb 5d, Sb 5s and Sb 5p. A shell may have gaps between its marks, so its centre is a mean and needn't be a level. Weight in a distant band can pull a mark far out, and the centre too.", "The shares of the highest filled and the lowest empty state are means over any states that are degenerate with them. Those within 0.3 eV can differ, since a flatter band nearby can outweigh that state.", "The d shell of Yb is wide enough to take in part of the neighbours' states, so its weight in the filled states can be too high.", "These states are calculated without spin–orbit coupling, which would split Rb 4p, Sb 5p and Yb 4f, and could mix or swap the make-up of the band edges.", "The remaining notes are on the crystal's structure and ground state.", "r²SCAN binds trivalent Yb too weakly, by about 0.6 eV for each Yb atom beyond its usual error, and divalent YbCl₂ by 0.4, in our tests against measurement.", "r²SCAN puts ytterbium's filled 4f states too high, so the real gap may be much wider than r²SCAN's.", "The ground state's two gaps alone don't show whether spin–orbit coupling has inverted the bands.", "With spin–orbit coupling a gap in r²SCAN+rVV10 is usually too narrow, unless the bands are inverted, so it needn't be nearer the real one than the gap without."], "caution": "Some of these results are doubtful; see the notes after them.", "values": {"filled_shells": {"Rb 4p": {"electrons_per_atom": 6.0, "centre_eV": -13.16, "lower_mark_eV": -13.3, "upper_mark_eV": -13.1}, "Yb 5d": {"electrons_per_atom": 1.9, "centre_eV": null, "lower_mark_eV": null, "upper_mark_eV": -1.9}, "Yb 4f": {"electrons_per_atom": 13.9, "centre_eV": -0.06, "lower_mark_eV": -0.1, "upper_mark_eV": 0.0}, "Sb 5s": {"electrons_per_atom": 1.6, "centre_eV": -9.41, "lower_mark_eV": -9.8, "upper_mark_eV": -8.3}, "Sb 5p": {"electrons_per_atom": 4.4, "centre_eV": -2.47, "lower_mark_eV": -3.8, "upper_mark_eV": -1.9}}, "shares_within_0.3_eV_of_the_valence_band_top_percent": {"Yb 4f": 98, "the rest": 1}, "shares_within_0.3_eV_of_the_conduction_band_bottom_percent": {"Yb 5d": 30, "Yb 4f": 7, "Sb 5p": 5, "Sb 5s": 4, "the rest": 53}, "shares_of_the_highest_filled_state_percent": {"Yb 4f": 98, "Sb 5p": 2, "Yb 5d": 1}, "shares_of_the_lowest_empty_state_percent": {"Yb 4f": 36, "Sb 5s": 12, "Yb 5d": 3, "Sb 5p": 2, "the rest": 46}}, "structure": {"cell": {"a": 5.053, "c": 8.525}, "sites": [["Rb", "2g", 0, 0.5, 0.3593], ["Yb", "1a", 0, 0, 0], ["Mg", "1b", 0.5, 0.5, 0], ["Sb", "2g", 0, 0.5, 0.8039]], "relaxed_in": "r²SCAN+rVV10", "starting_structure": "a calculated one from the Open Quantum Materials Database"}, "ground_state": {"method": "r²SCAN+rVV10", "program": "our DFT code", "energy_above_hull_meV_per_atom": 0, "magnetic_order": "none"}, "notes_on_the_results": {"notes": ["Part of Yb 5d lies far down, among the s bands, which pull its lower mark down to −9.5 eV, and can pull its centre too, which comes out at −3.85 eV, so neither is given as a value.", "The highest energy at which Rb 4p holds most of the states is −13.06 eV, and the next band begins 2.95 eV above that.", "The rest of the states lies in shells that aren't named, such as most elements' outer s, or in no orbital, as between the atoms. At the conduction-band bottom it is so large that the named shells are a poor description. Most metals' empty p shells aren't projected on, so their neighbours' counts and shares take in part of that weight."]}, "run_times": {"this_property": ["Our DFT code, r²SCAN+rVV10 single point with density of states (6 atoms, 144 k-points, 847-point k-mesh for the density of states): 12 s on 16 vCPUs (AMD EPYC)."]}}